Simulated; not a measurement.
{"formula": "LiTaO2", "space_group": "P6_3/mmc", "property": "Seebeck coefficient against doping and temperature", "of": {"carriers": "electrons"}, "method": {"name": "Boltzmann equation at a constant relaxation time, on HSE06's bands with spin–orbit coupling, as our own script fitted them to its levels and r²SCAN's", "program": "The DFT code and BoltzTraP2 26.3.1", "known_error": "In our only tests with gaps over 1 eV in r²SCAN, on three oxides and TiCoSb, whose gaps reach 2.2 eV, it fell short of all 14 measured coefficients, typically by a third. Our checks add no k-points between the lines that a note describes, so a value can occasionally be off by several times what they show, above all where many bands cross near an edge, as in a supercell."}, "notes": ["Each mass is that of one parabolic band with as many electrons and the same conductivity or Seebeck coefficient.", "The values without an axis are for grains of all orientations side by side.", "While one sign of carrier conducts, the coefficient depends on how the relaxation time changes with energy, and not on its length. The second set of values has scattering in proportion to the density of states, which in doped crystals missed measurements by more, nearly always falling short, and sometimes had the wrong sign.", "Doping only moves the Fermi level in the static crystal's bands, which is crude at 10²¹ per cm³. Phonon drag and polarons are left out, and whether the crystal can be so doped or so heated isn't calculated.", "The remaining notes are on the crystal's structure and ground state.", "The gap in r²SCAN is typically 20 to 30% too narrow, by our tests.", "With spin–orbit coupling a gap in r²SCAN is usually too narrow, so it needn't be nearer the real one than the gap without."], "caution": "Some of these results are doubtful; see the notes after them.", "structure": {"cell": {"a": 2.891, "c": 10.48}, "sites": [["Li", "2a", 0, 0, 0], ["Ta", "2c", "1/3", "2/3", 0.25], ["O", "4f", "1/3", "2/3", 0.6227]], "relaxed_in": "r²SCAN", "starting_structure": "a calculated one from the Alexandria database"}, "values": {"net_doping_per_cm3": [1e+18, 1e+19, 1e+20, 1e+21], "seebeck_coefficient_microvolt_per_K": {"300 K": [-602, -405, -223, -111], "600 K": [-732, -534, -340, -165], "900 K": [-787, -588, -391, -201]}, "seebeck_coefficient_with_scattering_by_density_of_states_microvolt_per_K": {"300 K": [-522, -324, -137, -83], "600 K": [-656, -459, -269, -138], "900 K": [-736, -538, -344, -176]}, "seebeck_coefficient_by_axis_microvolt_per_K": {"a": {"300 K": [-604, -407, -224, -109], "600 K": [-732, -534, -340, -164], "900 K": [-786, -588, -391, -200]}, "c": {"300 K": [null, null, null, -152], "600 K": [-746, -548, -358, -193], "900 K": [-800, -602, -405, -211]}}, "conductivity_over_relaxation_time_1e18_per_ohm_m_s": {"300 K": [0.015, 0.15, 1.3, 10], "600 K": [0.012, 0.12, 1.1, 11], "900 K": [0.011, 0.11, 1.1, 11]}, "conductivity_over_relaxation_time_by_axis_1e18_per_ohm_m_s": {"a": {"300 K": [0.021, 0.21, 1.9, 15], "600 K": [0.017, 0.17, 1.6, 15], "900 K": [0.016, 0.16, 1.6, 16]}, "c": {"300 K": [null, null, null, 1.2], "600 K": [0.0016, 0.016, 0.16, 1.6], "900 K": [0.0017, 0.017, 0.17, 1.8]}}, "fermi_level_above_the_conduction_band_bottom_eV": {"300 K": [-0.12, -0.06, 0.01, 0.11], "600 K": [-0.3, -0.18, -0.06, 0.09], "900 K": [-0.51, -0.33, -0.15, 0.06]}, "conductivity_mass_in_electron_masses": {"300 K": [1.9, 1.9, 2.1, 2.8], "600 K": [2.4, 2.4, 2.5, 2.6], "900 K": [2.5, 2.5, 2.5, 2.6]}, "seebeck_mass_in_electron_masses": {"300 K": [2.3, 2.3, 2.5, 4.1], "600 K": [3.2, 3.2, 3.3, 3.5], "900 K": [3.2, 3.2, 3.2, 3.2]}, "highest_power_factor_over_relaxation_time_1e10_W_per_m_K2_s": {"300 K": 12, "600 K": 29, "900 K": 44}, "doping_at_that_power_factor_per_cm3": {"300 K": 1e+21, "600 K": 1e+21, "900 K": 1e+21}, "seebeck_coefficient_at_that_power_factor_microvolt_per_K": {"300 K": -111, "600 K": -165, "900 K": -201}, "gap_of_these_bands_eV": 2.47}, "ground_state": {"method": "r²SCAN", "program": "dft", "energy_above_hull_meV_per_atom": 0, "magnetic_order": "none"}, "notes_on_the_results": {"notes": ["The bands are r²SCAN's, corrected by a fit to HSE06's own levels at 61 k-points. Near the edges the fit misses a point that is left out of it by about 1 meV, on average.", "The bands have a gap of 2.47 eV, against a gap of 1.91 eV in r²SCAN with spin–orbit coupling.", "Within 0.3 eV of their bottom, the conduction bands have minima at Γ (one valley) and at A (one valley, 0.05 eV higher). Valleys with a barrier of under 15 meV between them count as one. Where two bands cross, the interpolation can make the crossing look like a valley.", "The sums count the calculated bands' states within 1.2 eV of the band edges, with BoltzTraP2's limit on the Fermi function's argument (fd._FD_XMAX) set to 60. For the second set, our script finds the mean squared velocity at each energy in bins of 0.005 meV, on up to eight randomly shifted k-meshes.", "BoltzTraP2 interpolated the bands from 165 k-points that symmetry leaves distinct, and misses further points near the edges by about 1 meV. The crystal's lattice planes lie up to 10.5 Å apart, so each k-point near a band edge was put on a line of 16 across the zone, at right angles to those planes. As a check, the sums were repeated with lines of half as many, and with a Fourier series that is smoother from one line to the next, each time with other random shifts. That changes the given tables of Seebeck coefficients and conductivities by 4% or less, with a coefficient's size taken as at least 86 μV/K and at most 500. Any that it changes by over 5%, or doesn't give, is null, as is an axis's coefficient wherever its conductivity is. So is any mass or power factor that rests on one, or itself changes by over 10%, or whose best doping isn't settled.", "The highest power factor is sought among the dopings of 10¹⁷ to 10²¹ per cm³ that give the coefficient the carriers' own sign, and leave the Fermi level within 0.5 eV of the gap. At 300, 600 and 900 K it is still rising at one of those limits."]}, "run_times": {"this_property": ["r²SCAN+SOC single point with band energies, 2 runs (8 atoms, 192 k-points): 10 s (bands at 63 k-points) and 10 s (bands at 94 k-points) on 16 vCPUs (Intel Xeon).", "r²SCAN+SOC single point with band energies, 2 runs (8 atoms, 192 k-points): 10 s (bands at 16 k-points) and 13 s (bands at 34 k-points) on 4 vCPUs (AMD EPYC).", "Gaussian-process model of a hybrid's correction to the bands, 3 runs: 1 to 2 s each on 4 vCPUs (Intel Xeon), summing to 4 s.", "HSE06+SOC single point with band energies, 2 runs (8 atoms, 98 k-points, light settings): 41 s (bands at 20 k-points) and 49 s (bands at 25 k-points) on 16 vCPUs (AMD EPYC).", "BoltzTraP2, band interpolation and Boltzmann transport, 3 runs (8 atoms, 8 bands): from 25 s to 43 s (both of those: 165 irreducible k-points) on 4 vCPUs (AMD EPYC), summing to 1.7 min.", "BoltzTraP2, band interpolation and search for valleys (8 atoms, 8 bands, 77 irreducible k-points): 4 s on 4 vCPUs (AMD EPYC).", "Together these used 38 vCPU-minutes."]}}